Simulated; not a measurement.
{"material": "amorphous SiO₂/largely crystalline HfO₂ with an oxide layer of 75% Ca and 25% La", "family": "dipole layers between amorphous silica and largely crystalline hafnia", "design": {"dopant": "La", "codopant": "Ca", "share": 75}, "added_cations_1e14_per_cm2": {"Ca": 5.44, "La": 1.81}, "method": "Learned potentials made this structure. NEP89 quenched the two films, and PET-MAD relaxed them, and then, with every mass set to 25 u, melted the middle of the stack at 5000 K, held it at 3200 K for 4.5 ps, cooled it to 1400 K in 9 ps and then to 100 K, and relaxed it. r²SCAN at 500 eV (PAW, Γ point, dipole correction) then relaxed it for up to 12 steps, towards 0.12 eV/Å. Atoms tagged 0 stayed where the potentials put them, and those tagged 2 moved as one body. The undoped stacks' and crystalline oxides' values were calculated beforehand in the DFT code, with the same PAW files. A threshold shift is the vacuum step of a blank, which is the same stack with a layer of HfO₂, less this stack's.", "check_against_measurements": "This method missed its check: for six elements, differences between mean shifts were 0.32 V off, where 0.25 was allowed and predicting no change gives 0.44. That supports a large change's direction, and not its size. The other quantities are unchecked. No measured shift was compared for Ca.", "limits": "There is no silicon channel, gate metal or fixed charge, and the layer was put at the interface by hand. The potentials have no explicit long-range electrostatics. PET-MAD's energies favour large dipoles more than r²SCAN's do, so it probably exaggerates differences between layers. The slab's free faces can set its gap. The melt's height is fixed by an assumed volume for each oxide, which the added thickness mostly repeats.", "note": "This is one small glass. Its step scatters from glass to glass by 0.6 to 1.2 V, depending on the layer, so only the mean of many is a prediction. A state's shares are as the DFT code divides it among the atoms, and another division would give other shares.", "zero_of_the_shifts": "The blank only adds HfO₂ to HfO₂, which should shift nothing, yet its vacuum step lies 0.26 ± 0.05 V from that of the stack with no layer, for an unknown cause. So the zero of these shifts is unsure by about that much, and those from the blank were mostly more negative than the measured ones.", "threshold_shift_of_all_cells_V": {"mean": -0.811, "standard_error": 0.077, "cells": 128, "mean_from_the_stack_with_no_layer": -0.547}, "r2SCAN": {"vacuum_step_hafnia_less_silica_eV": -0.435, "slab_gap_eV": 4.201, "highest_filled_state_shares": {"Si": 0.0, "O": 0.95, "Hf": 0.05, "Ca": 0.0, "La": 0.0}, "lowest_empty_state_shares": {"Si": 0.01, "O": 0.36, "Hf": 0.25, "Ca": 0.04, "La": 0.34}, "threshold_shift_V": -0.813, "largest_force_left_eV_per_angstrom": 0.076, "dopants": {"Ca": {"effective_coordination_number": 4.83, "oxygen_bond_angstrom": 2.373, "share_of_its_oxygens_on_Si": 0.54, "share_of_its_oxygens_on_Hf": 0.69}, "La": {"effective_coordination_number": 5.57, "oxygen_bond_angstrom": 2.48, "share_of_its_oxygens_on_Si": 0.21, "share_of_its_oxygens_on_Hf": 1.0}}, "Si_O_Si_bridges": 40, "oxygens_on_one_Si": 17, "O_O_bonds": 0}, "structure_from_the_learned_potentials": {"cell_angstrom": [10.5, 10.5, 29.0], "elements": "Si O O O O O O Si O Si O O Si O Si Si O O O O O O O Si O Si Si Si O Si O O Si O Si O O O Si Si O O O O O O Si Si O O O O O O Si Si O O O O O Si Si O O O O Si O Si O Si Hf O O Hf O O Hf Hf Hf O O Hf O O Hf O O O O O O Hf Hf O O Hf O O O O O O O O Hf O O Hf O O Hf Hf O O Hf O O O O O O Hf O Hf O O O Hf O O O Hf Hf Hf Hf O O O O O Hf Hf Ca O La O Ca Ca Ca O La O O O O Ca Ca O O", "tags": "11101010101011101001100101010110001111101001011000011100110100110100000121111222111222112121221211121112111222122122121122212111121221212121222211111111111111111", "positions_angstrom": [[0.571, 2.502, 12.274], [3.16, 9.951, 11.084], [4.554, 3.252, 18.893], [4.388, 4.452, 6.2], [2.427, 7.421, 11.851], [7.135, 4.186, 6.132], [2.874, 5.165, 10.45], [8.097, 5.47, 6.508], [7.322, 2.191, 12.216], [2.338, 1.19, 5.944], [6.355, 1.201, 9.972], [5.652, 2.505, 7.577], [5.931, 7.496, 9.702], [7.046, 6.366, 10.066], [8.354, 3.361, 11.704], [0.326, 8.301, 8.569], [8.31, 10.354, 11.26], [5.387, 7.601, 8.177], [7.51, 8.94, 7.11], [6.064, 10.499, 12.586], [8.551, 4.407, 12.912], [2.685, 3.723, 7.912], [7.8, 0.941, 7.701], [1.376, 4.489, 10.534], [9.202, 10.196, 5.555], [6.948, 0.783, 11.446], [0.176, 9.542, 5.886], [2.691, 5.702, 16.353], [9.549, 5.746, 5.807], [3.171, 1.082, 11.15], [7.792, 3.899, 10.276], [5.148, 8.707, 5.915], [6.307, 1.23, 8.349], [0.181, 9.492, 7.501], [1.938, 8.862, 11.214], [1.638, 1.337, 11.777], [9.421, 8.458, 9.428], [4.612, 7.247, 10.564], [7.377, 5.041, 9.231], [5.132, 10.328, 6.172], [9.737, 2.566, 11.384], [1.743, 5.409, 5.972], [5.978, 4.854, 8.413], [0.196, 5.522, 10.44], [0.517, 6.892, 7.779], [3.343, 1.67, 9.66], [3.573, 6.314, 11.363], [0.481, 6.482, 6.205], [0.49, 7.967, 5.419], [2.345, 2.781, 5.486], [3.814, 0.568, 5.626], [6.806, 8.789, 10.135], [1.466, 8.567, 9.688], [4.192, 5.821, 12.74], [2.765, 4.144, 6.341], [6.256, 7.944, 6.847], [0.26, 2.0, 13.765], [3.27, 1.66, 17.236], [8.501, 5.274, 8.083], [4.188, 1.759, 12.175], [6.557, 0.323, 5.509], [7.849, 10.387, 6.44], [6.699, 9.371, 16.204], [0.897, 9.341, 12.36], [1.267, 0.123, 5.314], [1.213, 3.079, 9.683], [5.297, 0.058, 7.797], [2.272, 2.344, 8.657], [1.971, 1.234, 7.527], [5.749, 4.013, 7.023], [7.004, 6.656, 6.228], [8.395, 8.807, 10.621], [10.021, 2.2, 23.251], [4.584, 0.561, 19.469], [7.376, 3.618, 20.005], [7.57, 5.366, 19.019], [1.955, 5.861, 14.92], [3.623, 3.948, 23.677], [2.181, 7.447, 22.156], [4.772, 5.697, 23.243], [5.139, 3.304, 16.886], [10.168, 9.94, 18.292], [8.046, 6.873, 17.546], [10.019, 5.699, 23.259], [6.021, 5.698, 21.658], [6.063, 0.447, 23.625], [2.736, 2.256, 19.234], [2.024, 4.034, 20.046], [8.871, 7.45, 23.686], [5.388, 10.265, 15.662], [8.875, 0.456, 23.685], [1.96, 0.497, 20.062], [8.872, 3.948, 23.681], [4.77, 9.194, 23.249], [4.371, 0.014, 17.555], [0.771, 9.192, 21.674], [0.56, 10.416, 15.505], [0.909, 5.732, 19.464], [7.922, 10.154, 15.156], [0.814, 3.95, 23.624], [7.439, 7.394, 20.024], [2.893, 9.264, 18.133], [9.618, 4.887, 19.183], [3.299, 9.196, 21.861], [10.376, 7.586, 19.282], [5.632, 8.758, 17.566], [9.362, 0.26, 16.484], [8.55, 2.2, 21.862], [0.815, 0.449, 23.624], [7.436, 7.449, 22.152], [3.259, 9.735, 13.991], [3.623, 7.447, 23.676], [10.022, 9.198, 23.261], [6.006, 6.42, 16.604], [8.549, 9.201, 21.874], [3.295, 5.698, 21.86], [1.496, 0.195, 13.806], [0.778, 2.198, 21.668], [5.589, 6.12, 18.581], [7.581, 0.64, 20.027], [0.769, 5.702, 21.672], [3.302, 2.196, 21.867], [6.064, 3.954, 23.624], [6.147, 1.903, 19.54], [3.624, 0.445, 23.68], [8.622, 8.362, 18.741], [0.983, 2.396, 18.276], [6.938, 4.351, 17.356], [2.289, 7.429, 20.035], [7.437, 0.45, 22.157], [5.699, 4.922, 15.349], [8.548, 5.7, 21.871], [6.063, 7.444, 23.62], [1.305, 9.21, 19.349], [7.434, 3.95, 22.152], [4.64, 0.796, 13.99], [4.77, 2.197, 23.256], [2.8, 1.721, 14.432], [6.024, 2.204, 21.673], [3.291, 4.149, 16.294], [0.813, 7.45, 23.633], [6.024, 9.193, 21.667], [2.185, 3.947, 22.151], [2.186, 0.446, 22.153], [9.693, 2.528, 19.714], [7.817, 9.685, 17.424], [4.773, 7.916, 19.636], [9.269, 2.177, 16.342], [10.034, 6.146, 12.363], [3.907, 3.966, 13.886], [7.651, 3.342, 14.925], [8.684, 7.866, 11.903], [1.255, 2.695, 16.098], [1.706, 5.736, 17.63], [3.942, 6.765, 16.362], [1.353, 3.936, 12.158], [5.419, 2.415, 14.937], [7.472, 8.913, 13.407], [3.383, 7.473, 14.17], [6.63, 7.941, 15.332], [6.065, 1.587, 17.522]]}, "structure_after_r2SCAN": {"cell_angstrom": [10.5, 10.5, 29.0], "elements": "Si O O O O O O Si O Si O O Si O Si Si O O O O O O O Si O Si Si Si O Si O O Si O Si O O O Si Si O O O O O O Si Si O O O O O O Si Si O O O O O Si Si O O O O Si O Si O Si Hf O O Hf O O Hf Hf Hf O O Hf O O Hf O O O O O O Hf Hf O O Hf O O O O O O O O Hf O O Hf O O Hf Hf O O Hf O O O O O O Hf O Hf O O O Hf O O O Hf Hf Hf Hf O O O O O Hf Hf Ca O La O Ca Ca Ca O La O O O O Ca Ca O O", "tags": "11101010101011101001100101010110001111101001011000011100110100110100000121111222111222112121221211121112111222122122121122212111121221212121222211111111111111111", "positions_angstrom": [[0.498, 2.333, 12.164], [3.165, 9.866, 11.035], [4.253, 2.685, 18.736], [4.388, 4.452, 6.2], [2.462, 7.334, 11.789], [7.135, 4.186, 6.132], [2.862, 5.066, 10.443], [8.097, 5.47, 6.508], [7.3, 2.118, 12.229], [2.338, 1.19, 5.944], [6.349, 1.192, 9.963], [5.652, 2.505, 7.577], [5.951, 7.468, 9.693], [7.085, 6.358, 10.043], [8.311, 3.311, 11.69], [0.326, 8.301, 8.569], [8.323, 10.358, 11.211], [5.387, 7.601, 8.177], [7.51, 8.94, 7.11], [5.961, 10.399, 12.456], [8.508, 4.33, 12.91], [2.685, 3.723, 7.912], [7.8, 0.941, 7.701], [1.358, 4.41, 10.588], [9.202, 10.196, 5.555], [6.932, 0.719, 11.428], [0.176, 9.542, 5.886], [2.382, 5.237, 16.128], [9.549, 5.746, 5.807], [3.092, 0.995, 11.079], [7.709, 3.857, 10.277], [5.148, 8.707, 5.915], [6.307, 1.23, 8.349], [0.181, 9.492, 7.501], [1.966, 8.74, 11.109], [1.515, 1.162, 11.595], [9.463, 8.452, 9.473], [4.664, 7.141, 10.578], [7.381, 5.017, 9.23], [5.132, 10.328, 6.172], [9.684, 2.551, 11.27], [1.743, 5.409, 5.972], [5.978, 4.854, 8.413], [0.192, 5.46, 10.601], [0.517, 6.892, 7.779], [3.345, 1.648, 9.632], [3.585, 6.21, 11.34], [0.481, 6.482, 6.205], [0.49, 7.967, 5.419], [2.345, 2.781, 5.486], [3.814, 0.568, 5.626], [6.813, 8.752, 10.181], [1.572, 8.491, 9.564], [4.167, 5.679, 12.717], [2.765, 4.144, 6.341], [6.256, 7.944, 6.847], [0.09, 1.745, 13.6], [2.975, 1.157, 17.041], [8.501, 5.274, 8.083], [4.056, 1.683, 12.145], [6.557, 0.323, 5.509], [7.849, 10.387, 6.44], [6.399, 8.866, 15.965], [0.766, 9.153, 12.098], [1.267, 0.123, 5.314], [1.183, 3.06, 9.646], [5.297, 0.058, 7.797], [2.272, 2.344, 8.657], [1.971, 1.234, 7.527], [5.749, 4.013, 7.023], [7.004, 6.656, 6.228], [8.428, 8.797, 10.664], [9.694, 1.568, 23.004], [4.231, 0.006, 19.253], [7.071, 3.01, 19.758], [7.284, 4.78, 18.804], [1.707, 5.595, 14.701], [3.296, 3.316, 23.431], [1.853, 6.815, 21.909], [4.444, 5.065, 22.997], [4.829, 2.808, 16.747], [9.862, 9.37, 18.035], [7.718, 6.332, 17.309], [9.692, 5.067, 23.012], [5.694, 5.066, 21.412], [5.736, -0.186, 23.378], [2.438, 1.641, 19.059], [1.717, 3.442, 19.802], [8.544, 6.818, 23.439], [5.103, 9.787, 15.439], [8.547, -0.176, 23.439], [1.634, -0.136, 19.829], [8.545, 3.316, 23.434], [4.443, 8.562, 23.002], [4.052, -0.52, 17.335], [0.443, 8.56, 21.427], [0.296, 10.012, 15.258], [0.58, 5.124, 19.22], [7.624, 9.568, 14.888], [0.487, 3.318, 23.377], [7.14, 6.785, 19.782], [2.568, 8.71, 17.869], [9.308, 4.271, 18.917], [2.971, 8.564, 21.615], [10.044, 6.99, 19.004], [5.33, 8.251, 17.346], [9.063, -0.284, 16.213], [8.223, 1.568, 21.615], [0.487, -0.183, 23.377], [7.109, 6.817, 21.905], [3.022, 9.418, 13.815], [3.296, 6.815, 23.43], [9.694, 8.566, 23.014], [5.726, 5.933, 16.408], [8.222, 8.569, 21.628], [2.968, 5.065, 21.614], [1.279, -0.094, 13.623], [0.45, 1.566, 21.422], [5.29, 5.524, 18.365], [7.267, -0.001, 19.771], [0.442, 5.07, 21.425], [2.974, 1.564, 21.62], [5.737, 3.322, 23.377], [5.84, 1.304, 19.32], [3.296, -0.187, 23.433], [8.297, 7.825, 18.522], [0.677, 1.774, 18.103], [6.657, 3.776, 17.128], [1.959, 6.809, 19.769], [7.11, -0.182, 21.911], [5.46, 4.518, 15.104], [8.221, 5.068, 21.624], [5.736, 6.812, 23.373], [0.98, 8.61, 19.081], [7.107, 3.318, 21.905], [4.418, 0.483, 13.849], [4.442, 1.565, 23.01], [2.582, 1.375, 14.278], [5.696, 1.572, 21.427], [3.021, 3.703, 16.009], [0.486, 6.817, 23.387], [5.697, 8.561, 21.42], [1.858, 3.315, 21.904], [1.859, -0.186, 21.906], [9.352, 1.849, 19.453], [7.524, 9.14, 17.171], [4.428, 7.309, 19.399], [8.958, 1.628, 16.155], [9.988, 6.11, 12.516], [3.748, 3.666, 13.661], [7.392, 2.995, 14.809], [8.63, 7.826, 11.934], [0.964, 2.259, 15.975], [1.318, 5.092, 17.343], [3.635, 6.278, 16.299], [1.395, 3.709, 12.148], [5.215, 2.0, 14.84], [6.885, 8.408, 13.122], [3.26, 7.21, 14.19], [6.214, 7.45, 15.087], [5.734, 1.039, 17.322]]}, "run_times": ["melt and quench of 2 cells with the learned potential PET-MAD, 64 runs (161 atoms): 1,942 to 5,912 s each on 4 vCPUs (AMD EPYC, Intel Xeon).", "r²SCAN relaxation, 128 runs (161 atoms): 113 to 760 s each on 16 vCPUs (AMD EPYC, Intel Xeon).", "HSE06 single point, 4 runs (161 atoms): 579 to 783 s each on 16 vCPUs (AMD EPYC, Intel Xeon)."]}